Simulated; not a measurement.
{"formula": "MgGa2TeO6", "space_group": "C2/c", "property": "lattice thermal conductivity", "of": {"temperature_K": 300}, "method": {"name": "the phonons' Boltzmann equation with three-phonon, four-phonon and isotope scattering, and wave-like tunnelling between branches, on forces from r²SCAN", "program": "The DFT code, phono3py 4.13 and FourPhonon 1.3, with our own scripts for the force constants", "known_error": "In our test of r²SCAN near 300 K on 44 crystals that are bonded in three dimensions, it lay typically 13% above single crystals' measured values and 50% above polycrystals', and one in ten was off by a factor of 2."}, "notes": ["The crystal is taken as perfectly ordered, and any mixing of its elements on one kind of site, as in a solid solution, would usually lower the conductivity, and greatly if their masses differ widely.", "The conductivity is a mean over directions, for the perfect lattice as it is at 0 K, whether or not that survives to this temperature.", "The force constants were fitted to the forces in 70 randomly displaced supercells, with Born charges found by perturbation theory with r²SCAN.", "The strongest bonds set the cubic forces' share, which says little of a loosely held atom.", "The carriers' medians are weighted by the heat that each mode carries, and that of the free path needn't be the product of the other two. These medians follow whichever modes still carry the heat, so more scattering can raise them.", "Branches are counted from the lowest at each wavevector.", "The phonons' mesh has 350 wavevectors, and a listed mode's share of the heat is that of all its equivalent wavevectors together. The modes nearest Γ also stand for the longer waves that the mesh misses, so their shares, and those of the lowest frequencies, depend on the mesh.", "Tunnelling between branches is in the conductivity, and is left out of the shares of the heat and of the medians.", "An element's sites are numbered in the order in which the structure lists them.", "Wavevectors q are in the reciprocal axes of the conventional cell.", "The values leave out spin–orbit coupling.", "The remaining notes are on the crystal's structure and ground state.", "The gap in r²SCAN is typically 20 to 30% too narrow, by our tests."], "values": {"conductivity_W_per_m_K": 7.4, "conductivity_by_axis_W_per_m_K": {"a": 7.1, "b": 6.0, "c": 8.8}, "principal_conductivities_W_per_m_K": [6.0, 7.0, 9.1], "isotopically_pure_conductivity_W_per_m_K": 7.5, "conductivity_in_100_nm_grains_W_per_m_K": 4.7, "conductivity_by_axis_within_one_100_nm_grain_W_per_m_K": {"a": 4.4, "b": 3.7, "c": 6.1}, "frequency_below_which_heat_is_carried_in_100_nm_grains_cm-1": {"50%": 78, "90%": 209}, "percent_of_heat_by_the_lowest_three_branches_in_100_nm_grains": 61, "lattice_thermal_diffusivity_mm2_per_s": 2.8, "isochoric_heat_capacity_MJ_per_m3_K": 2.61, "heat_carriers": {"median_free_path_nm": 50, "median_speed_km_per_s": 2.9, "median_lifetime_ps": 14, "percent_of_heat_capacity_that_carries_half_the_heat": 0.8}, "frequency_below_which_heat_is_carried_cm-1": {"50%": 59, "90%": 163}, "percent_of_heat_by_frequency_cm-1": {"0 to 25": 8, "25 to 50": 30, "50 to 75": 26, "75 to 100": 13, "100 to 125": 6, "125 to 150": 5, "150 to 175": 3, "175 to 200": 2, "200 to 225": 1, "225 to 250": 1, "over 250": 4}, "percent_of_heat_by_branch": {"1": 27, "2": 29, "3": 18, "4": 4, "5": 2, "6": 2, "7 to 60": 18}, "modes_that_carry_the_most_heat": [{"branch": 3, "at": "q = (1/5, 0, 0)", "equivalent_wavevectors": 2, "frequency_cm-1": 38, "speed_km_per_s": 5.6, "lifetime_ps": 55, "percent_of_heat": 3.5}, {"branch": 2, "at": "q = (1/5, 0, 0)", "equivalent_wavevectors": 2, "frequency_cm-1": 23, "speed_km_per_s": 3.6, "lifetime_ps": 130, "percent_of_heat": 3.3}, {"branch": 3, "at": "q = (1/5, 1/5, 0)", "equivalent_wavevectors": 4, "frequency_cm-1": 56, "speed_km_per_s": 5.1, "lifetime_ps": 24, "percent_of_heat": 2.7}, {"branch": 3, "at": "q = (0, 1/5, 0)", "equivalent_wavevectors": 2, "frequency_cm-1": 39, "speed_km_per_s": 4.9, "lifetime_ps": 41, "percent_of_heat": 2.6}, {"branch": 2, "at": "q = (0, 1/5, 0)", "equivalent_wavevectors": 2, "frequency_cm-1": 28, "speed_km_per_s": 3.6, "lifetime_ps": 64, "percent_of_heat": 2.2}, {"branch": 2, "at": "q = (0, 0, 1/7)", "equivalent_wavevectors": 2, "frequency_cm-1": 31, "speed_km_per_s": 3.4, "lifetime_ps": 60, "percent_of_heat": 2.1}, {"branch": 1, "at": "q = (1/5, 0, 0)", "equivalent_wavevectors": 2, "frequency_cm-1": 19, "speed_km_per_s": 2.9, "lifetime_ps": 120, "percent_of_heat": 2.0}, {"branch": 1, "at": "q = (0, 0, 1/7)", "equivalent_wavevectors": 2, "frequency_cm-1": 28, "speed_km_per_s": 3.2, "lifetime_ps": 63, "percent_of_heat": 2.0}], "heat_capacity_weighted_anharmonic_linewidth_percent_of_frequency": 1.7, "cubic_forces_at_classical_thermal_displacements_percent_of_harmonic": 16, "four_phonon_percent_of_heat_carrying_phonons_scattering": 4, "tunnelling_percent_of_conductivity": 5}, "structure": {"cell": {"a": 10.369, "b": 8.609, "c": 5.509, "beta": 103.03}, "sites": [["Mg", "4e", 0, 0.0926, 0.25], ["Ga", "8f", 0.2126, 0.4009, 0.2628], ["Te", "4e", 0, 0.7174, 0.25], ["O", "8f", 0.0994, 0.1075, 0.6406], ["O", "8f", 0.1173, 0.2358, 0.1021], ["O", "8f", 0.1658, 0.4303, 0.559]], "relaxed_in": "r²SCAN", "starting_structure": "a calculated one from the Alexandria database"}, "ground_state": {"method": "r²SCAN", "program": "dft", "energy_above_hull_meV_per_atom": 57, "magnetic_order": "none"}, "notes_on_the_results": {"notes": ["The direction of the lowest principal value lies along b.", "The conductivity would be 4% higher without four-phonon scattering, and unchanged in the relaxation-time approximation.", "Our own correction for the longest sound waves, which phono3py's mesh samples poorly, gives 14% of the conductivity.", "The grains' walls are taken to scatter every phonon. The conductivity in grains includes 0.39 W/(m K) of tunnelling, which was calculated again with the walls' scattering added to the modes' widths. The values by axis within one grain include tunnelling.", "Tunnelling isn't calculated again for the mean values without four-phonon scattering and with one isotope of each element, but is held at 0.38 W/(m K).", "By the fitted force constants, the lowest optical mode at Γ is 77 cm⁻¹, with 60% of its kinetic energy on Ga, 23% on O (11% on O3) and 14% on Te; and the lowest mode of the waves that double the cell, at q = (1/2, 1/2, 0), is 52 cm⁻¹, with 42% of its kinetic energy on Ga, 28% on Te and 23% on O. A mode can be low because its atoms are heavy, so these shares needn't show which atom is held most loosely.", "A separate calculation of its harmonic spectrum, by frozen waves, found no imaginary mode at its own wavevectors."]}, "run_times": {"this_property": ["Drawing of randomly displaced supercells: 2 s on 4 vCPUs (AMD EPYC).", "r²SCAN single point, 66 runs: from 8 s (100 atoms, 2 k-points) to 19 s (100 atoms, 2×2×2 k-mesh) on 16 vCPUs (AMD EPYC), summing to 13 min.", "r²SCAN single point, 8 runs (60 atoms): from 14 s (4 k-points) to 22 s (6 k-points) on 4 vCPUs (AMD EPYC), summing to 2.3 min.", "r²SCAN DFPT permittivity and Born charges with their ground state (20 atoms, 48 k-points, further k-points of its own for the field's response): 21 s on 16 vCPUs (AMD EPYC).", "phono3py and FourPhonon, phonon Boltzmann transport with three-phonon scattering and randomly sampled four-phonon processes, after a fit of force constants to given forces (20 atoms, 350 three-phonon q-points): 5.5 min on 16 vCPUs (Intel Xeon).", "Together these used 5.1 vCPU-hours."]}}